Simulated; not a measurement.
{"series": "Knocking atoms off a monolayer of MoS₂, then modified (added Cl: 16 in the cell, or 11.5 per nm²), along the normal", "what_changes": "the kicked atoms", "about": "These values are gathered from the members' own records, and the series may have further members that aren't given here. A pair of members is compared in the methods that have both. The methods disagree on it if two put it in opposite orders, each by more than any stated margin, and it's otherwise too close to tell if one is within that margin. Signs are counted likewise. A percentage is null where the mean size is within the margin. Agreement between methods doesn't show that they're right.", "quantities": [{"quantity": "the frozen removal energy, in eV", "methods_and_checks": ["In VASP, on few k-points. The energy to take the kicked atoms far away with every atom frozen, theirs and the slab's, as single points on the r²SCAN structure. The slab and the free atoms are each neutral, and each the lowest that a few starting spins led to. The other methods start from r²SCAN's electronic states, and only rVV10 has long-range dispersion. Nothing relaxes, so it's more than a desorption energy. It can't be measured."], "members": [{"member": "Cl from atom 50, with 1 bond to S", "r²SCAN": 2.01, "r²SCAN+rVV10": 2.17, "PBEsol": 2.31, "RPBE": 1.63, "HSE06": 2.17}, {"member": "S from atom 29, with 2 bonds to Cl and S", "note": "Its own record lists doubts.", "r²SCAN": 3.08, "r²SCAN+rVV10": 3.27, "PBEsol": 3.55, "RPBE": 2.53, "HSE06": 3.38}, {"member": "SCl from atom 29, with 1 bond to S", "note": "Its own record lists doubts.", "r²SCAN": 0.52, "r²SCAN+rVV10": 0.86, "PBEsol": 0.73, "RPBE": -0.09, "HSE06": 0.46}, {"member": "SCl from atom 45, with 2 bonds to Mo", "r²SCAN": 3.18, "r²SCAN+rVV10": 3.62, "PBEsol": 3.6, "RPBE": 2.17, "HSE06": 2.94}], "agreement": {"margin": 0.1, "all methods": {"on_each_member's_sign": {"agree": 3, "disagree": 0, "too_close_to_tell": 1}, "on_each_pair's_order": {"agree": 5, "disagree": 1}}, "r²SCAN+rVV10 against r²SCAN": {"on_each_member's_sign": {"agree": 4, "disagree": 0}, "on_each_pair's_order": {"agree": 5, "disagree": 0, "too_close_to_tell": 1}, "mean_difference": 0.282, "mean_absolute_difference_as_percent_of_the_mean_size": 12.9, "mean_absolute_difference_in_changes_between_members_as_percent_of_their_mean_size": 10.9}, "PBEsol against r²SCAN": {"on_each_member's_sign": {"agree": 4, "disagree": 0}, "on_each_pair's_order": {"agree": 5, "disagree": 0, "too_close_to_tell": 1}, "mean_difference": 0.35, "mean_absolute_difference_as_percent_of_the_mean_size": 15.9, "mean_absolute_difference_in_changes_between_members_as_percent_of_their_mean_size": 9.9}, "RPBE against r²SCAN": {"on_each_member's_sign": {"agree": 3, "disagree": 0, "too_close_to_tell": 1}, "on_each_pair's_order": {"agree": 5, "disagree": 0, "too_close_to_tell": 1}, "mean_difference": -0.638, "mean_absolute_difference_as_percent_of_the_mean_size": 29.0, "mean_absolute_difference_in_changes_between_members_as_percent_of_their_mean_size": 21.5}, "HSE06 against r²SCAN": {"on_each_member's_sign": {"agree": 4, "disagree": 0}, "on_each_pair's_order": {"agree": 5, "disagree": 0, "too_close_to_tell": 1}, "mean_difference": 0.04, "mean_absolute_difference_as_percent_of_the_mean_size": 8.6, "mean_absolute_difference_in_changes_between_members_as_percent_of_their_mean_size": 20.3}}}]}